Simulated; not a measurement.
{"formula": "BaAs3", "space_group": "C2/m", "property": "dilute substitutional solute", "of": {"solute": "Cr"}, "method": {"name": "r²SCAN+rVV10 supercell, relaxed in a fixed cell and corrected for its strain", "program": "dft", "known_error": "In pure non-magnetic metals, plain r²SCAN missed 22 measured heats of solution by 0.13 eV on average and up to 0.5, 32 changes of volume by 0.6 Å³ and up to 3.8, with transition metals' the worst, and 18 bindings with a vacancy by 0.07 eV and up to 0.2, and all three heats at saturation were 0.3 to 0.7 eV too high; no compound was checked."}, "notes": ["One atom of Cr took the place of one of As or Ba in a supercell of 48 atoms that repeats every 10.2 Å, and the atoms were relaxed in the fixed cell. Each of three unlike sites was calculated.", "An element's sites are numbered in the order in which the structure lists them."], "caution": "The crystal's structure or ground state is in some doubt; see the notes after the results.", "structure": {"cell": {"a": 10.164, "b": 7.783, "c": 6.046, "beta": 113.39}, "sites": [["Ba", "4i", 0.1634, 0, 0.3371], ["As", "4i", 0.4953, 0, 0.2027], ["As", "8j", 0.1391, 0.2348, 0.8173]], "relaxed_in": "r²SCAN+rVV10", "starting_structure": "a calculated one from the Materials Project"}, "values": {"replaces": "As", "site": ["As", "4i", 0.4953, 0, 0.2027], "heat_of_solution_from_its_element_eV": 1.05, "chemical_potential_of_the_replaced_atom_for_that_heat_from_its_element_eV": -0.2, "heat_of_solution_at_saturation_eV": 1.67, "change_of_volume_Å3_per_solute_atom": 2.6, "solute_moment_μB": 3.4}, "ground_state": {"method": "r²SCAN+rVV10", "program": "dft", "energy_above_hull_meV_per_atom": 0, "magnetic_order": "none"}, "notes_on_the_results": {"notes": ["Its heat of solution on As1 is 1.05 eV, counted from antiferromagnetic bcc Cr (space group Im-3m). That is for the growth of the host that favours the solute most, with a chemical potential, counted from the element at 0 K, of −0.20 eV for As, in equilibrium with solid BaAs₂ from the Materials Project. The heat would be 1.08 eV on Ba and 1.59 eV on As2, in the growth that favours each. So those differences needn't be site preferences. The Cr prefers the site of As1 to that of Ba by 0.53 eV where the host is grown poorest in As, and the site of Ba to that of As1 by 0.13 eV where it is poorest in Ba. At saturation the heat on As1 is 1.67 eV, with chemical potentials, counted from the elements at 0 K, of −0.62 eV for Cr and −0.20 eV for As, in equilibrium with solid BaAs₂ from the Materials Project and solid CrAs from the Materials Project. The higher the heat at saturation, the less dissolves. r²SCAN puts the magnetic metal Cr too low in energy beside many of its compounds, so a heat that is counted from it may be some tenths of an eV too high, above all where the solute loses its moment.", "With the Cr on As1, relaxing moves the nearest atoms: 3 As by between 0.10 Å inwards and 0.15 Å outwards. The Cr ends 0.29 Å off the site, and as nearest neighbours has 3 As at 2.46 Å. By the cell's stress and the host's bulk modulus, each atom of Cr would swell the crystal by 2.6 Å³, or 9% of a mean atom's volume. The Cr has a moment of 3.35 μB. A real solute's may fluctuate or be screened, which this calculation can't show, and its size and heat depend on it. The cell has a net moment of 3.64 μB, along the solute's.", "On Ba the Cr would change the volume by −15.0 Å³, ends 0.85 Å off the site, has a moment of 3.73 μB, and has 6 As at 2.67 to 3.05 Å. On As2 it would change the volume by +2.5 Å³, ends 1.28 Å off the site, has a moment of 3.67 μB, and has 4 As at 2.48 to 2.81 Å.", "No site between the atoms was calculated. Each cell was relaxed again after the Cr had been pushed 0.3 Å off its place, so that no symmetry could hold it. That gained no more than 0.02 eV. A lower form may still have been missed. Zero-point motion and the entropy of vibrations are left out.", "The remaining notes are on the crystal's structure and ground state.", "Learned potentials relaxed some other structures of this formula and put them higher, and DFT didn't calculate them, so one may still be lower."]}, "run_times": {"this_property": ["Choice of a supercell: 2 s on 16 vCPUs (Intel Xeon).", "r²SCAN+rVV10 single point, 9 runs: from 13 s (8 atoms, 720 k-points) to 6.7 min (48 atoms, 120 k-points, spin-polarised) on 16 vCPUs (AMD EPYC), summing to 22 min.", "r²SCAN+rVV10 relaxation in a fixed cell, 12 runs (48 atoms, 20 k-points): from 53 s (5 steps) to 7.3 min (spin-polarised, 8 steps) on 16 vCPUs (AMD EPYC), summing to 39 min.", "Together these used 16 vCPU-hours.", "Its runs, timed or not, include those on the perfect crystal, but not any shared ones behind its elements' energies and its competing phases."]}}